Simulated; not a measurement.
{"material": "amorphous SiO₂/largely crystalline HfO₂ with an oxide layer of P", "family": "dipole layers between amorphous silica and largely crystalline hafnia", "design": {"dopant": "P", "codopant": null, "share": 50}, "added_cations_1e14_per_cm2": {"P": 7.26}, "method": "Learned potentials made this structure. NEP89 quenched the two films, and PET-MAD relaxed them, and then, with every mass set to 25 u, melted the middle of the stack at 5000 K, held it at 3200 K for 4.5 ps, cooled it to 1400 K in 9 ps and then to 100 K, and relaxed it. r²SCAN at 500 eV (PAW, Γ point, dipole correction) then relaxed it for up to 12 steps, towards 0.12 eV/Å. Atoms tagged 0 stayed where the potentials put them, and those tagged 2 moved as one body. The undoped stacks' and crystalline oxides' values were calculated beforehand in the DFT code, with the same PAW files. A threshold shift is the vacuum step of a blank, which is the same stack with a layer of HfO₂, less this stack's. In trials with P alone, no chain of bonds joined the silica to the hafnia in 3 of 16 cells. The shift of such a cell is that of two separate faces with the oxide between them, and not of a bonded gate stack.", "check_against_measurements": "This method missed its check: for six elements, differences between mean shifts were 0.32 V off, where 0.25 was allowed and predicting no change gives 0.44. That supports a large change's direction, and not its size. The other quantities are unchecked. No measured shift was compared for P.", "limits": "There is no silicon channel, gate metal or fixed charge, and the layer was put at the interface by hand. The potentials have no explicit long-range electrostatics. PET-MAD's energies favour large dipoles more than r²SCAN's do, so it probably exaggerates differences between layers. The slab's free faces can set its gap. The melt's height is fixed by an assumed volume for each oxide, which the added thickness mostly repeats.", "note": "This is one small glass. Its step scatters from glass to glass by 0.6 to 1.2 V, depending on the layer, so only the mean of many is a prediction. A state's shares are as the DFT code divides it among the atoms, and another division would give other shares.", "zero_of_the_shifts": "The blank only adds HfO₂ to HfO₂, which should shift nothing, yet its vacuum step lies 0.26 ± 0.05 V from that of the stack with no layer, for an unknown cause. So the zero of these shifts is unsure by about that much, and those from the blank were mostly more negative than the measured ones.", "threshold_shift_of_all_cells_V": {"mean": -0.386, "standard_error": 0.126, "cells": 123, "mean_from_the_stack_with_no_layer": -0.117}, "r2SCAN": {"vacuum_step_hafnia_less_silica_eV": -2.431, "slab_gap_eV": 3.551, "highest_filled_state_shares": {"O": 0.94, "Si": 0.05, "Hf": 0.0, "P": 0.0}, "lowest_empty_state_shares": {"O": 0.4, "Si": 0.0, "Hf": 0.6, "P": 0.0}, "threshold_shift_V": 0.57, "largest_force_left_eV_per_angstrom": 0.064, "dopants": {"P": {"effective_coordination_number": 3.93, "oxygen_bond_angstrom": 1.534, "share_of_its_oxygens_on_Si": 0.17, "share_of_its_oxygens_on_Hf": 0.73}}, "Si_O_Si_bridges": 46, "oxygens_on_one_Si": 5, "O_O_bonds": 0}, "structure_from_the_learned_potentials": {"cell_angstrom": [10.5, 10.5, 30.0], "elements": "O O O O Si O Si O O O O O Si O O Si Si Si O Si Si O O O Si O Si O O Si O O O Si O O O O O Si Si O O Si O O O O O Si Si O O O O O O Si Si O Si O O O Si Si O O Si O O Si O Hf Hf O O O O O O O O O O O O Hf O O Hf Hf O O O Hf Hf O O Hf O Hf Hf O Hf Hf Hf Hf O O Hf O Hf O O O O O O O O O O Hf O O O O Hf Hf Hf Hf O O O O Hf O Hf O O Hf O O P O P O P O O O O O P O P P O O P O O O O O O O O P O O", "tags": "0100111100100001010001101111000100100000111011001000101111110001101011012121122222111221122212221112111211211122221211112111212221121222222121111111111111111111111111111111", "positions_angstrom": [[7.958, 3.794, 7.467], [6.348, 8.522, 9.732], [5.118, 6.359, 5.167], [9.864, 5.05, 5.916], [2.909, 9.661, 9.415], [0.9, 2.807, 9.665], [3.302, 4.282, 10.73], [6.972, 2.945, 11.628], [9.252, 0.925, 7.619], [0.346, 1.408, 5.486], [4.722, 4.374, 11.44], [6.62, 9.999, 7.481], [1.799, 3.466, 8.43], [5.679, 4.941, 7.256], [5.818, 0.955, 5.308], [8.452, 8.593, 13.045], [1.825, 1.175, 6.163], [7.045, 7.369, 10.616], [1.164, 7.209, 6.374], [4.845, 2.131, 5.859], [5.746, 4.946, 5.623], [6.338, 3.685, 9.516], [6.388, 5.946, 10.386], [1.703, 10.051, 6.169], [1.699, 1.856, 10.756], [4.848, 7.405, 11.954], [7.38, 6.068, 13.83], [7.084, 5.151, 12.594], [5.318, 7.782, 7.497], [0.31, 5.913, 6.948], [3.46, 8.271, 5.822], [2.634, 2.973, 11.48], [8.858, 8.914, 8.648], [5.643, 9.071, 8.43], [2.866, 8.537, 10.599], [2.117, 8.838, 8.247], [7.311, 4.863, 5.159], [4.976, 3.59, 5.107], [1.847, 2.175, 7.451], [2.095, 8.552, 6.649], [9.645, 7.563, 9.234], [9.784, 9.339, 12.492], [7.623, 0.779, 9.838], [9.296, 1.217, 5.989], [8.618, 7.174, 13.814], [3.21, 3.887, 9.13], [4.357, 10.012, 8.748], [9.771, 6.56, 7.974], [8.602, 7.013, 10.301], [6.4, 3.652, 7.94], [5.002, 7.804, 5.897], [8.697, 2.614, 5.413], [0.56, 7.508, 10.074], [8.28, 0.032, 5.44], [10.054, 0.068, 10.087], [8.793, 1.204, 12.136], [2.499, 5.738, 10.794], [8.863, 0.049, 8.954], [7.409, 1.456, 11.333], [6.347, 0.222, 17.521], [6.719, 10.214, 5.844], [3.318, 1.574, 5.585], [5.481, 2.404, 7.369], [0.879, 1.108, 11.966], [10.029, 0.27, 11.698], [8.514, 4.124, 5.971], [2.411, 0.606, 9.957], [6.064, 8.851, 5.219], [6.32, 4.419, 11.056], [7.297, 8.27, 11.98], [1.253, 4.799, 7.681], [1.923, 7.248, 10.923], [6.267, 2.467, 23.069], [3.967, 9.348, 20.544], [7.732, 2.465, 24.462], [8.705, 0.95, 17.288], [1.536, 5.1, 17.572], [1.014, 5.968, 23.073], [1.015, 9.472, 23.069], [1.017, 2.471, 23.079], [8.99, 9.481, 22.872], [3.778, 7.721, 24.828], [2.168, 9.823, 19.834], [2.602, 2.55, 18.607], [10.154, 7.741, 21.364], [6.584, 4.213, 24.891], [3.741, 9.482, 22.873], [10.329, 2.101, 17.395], [1.528, 2.377, 16.342], [3.777, 4.219, 24.839], [5.154, 7.716, 23.363], [7.737, 5.964, 24.461], [1.772, 8.607, 17.682], [1.34, 7.72, 24.881], [8.993, 2.468, 22.88], [5.148, 0.718, 23.361], [5.421, 1.722, 16.601], [5.186, 2.64, 18.778], [7.855, 10.333, 19.436], [10.398, 0.72, 23.364], [10.36, 9.058, 19.177], [8.467, 7.129, 17.875], [1.49, 6.848, 16.646], [6.59, 7.715, 24.887], [3.788, 5.848, 20.766], [3.89, 2.535, 20.312], [7.737, 9.469, 24.458], [1.1, 4.832, 19.419], [4.607, 0.688, 20.992], [2.616, 4.077, 20.662], [2.487, 5.968, 24.458], [6.264, 9.467, 23.073], [2.485, 2.469, 24.467], [9.024, 4.219, 24.835], [10.433, 2.99, 19.117], [1.333, 0.718, 24.89], [9.873, 0.777, 21.16], [0.856, 0.446, 18.006], [2.172, 6.499, 19.989], [10.286, 4.355, 21.247], [9.024, 0.717, 24.836], [8.022, 7.643, 19.884], [5.112, 4.073, 21.014], [8.981, 6.128, 20.837], [6.581, 0.718, 24.887], [5.911, 0.92, 14.724], [3.775, 0.72, 24.835], [1.336, 4.222, 24.893], [10.402, 7.72, 23.359], [9.145, 2.686, 20.701], [9.135, 9.39, 20.708], [10.401, 4.217, 23.367], [4.714, 7.656, 21.309], [8.991, 5.97, 22.875], [9.029, 7.722, 24.829], [3.744, 5.965, 22.875], [2.486, 9.472, 24.457], [3.742, 2.472, 22.881], [5.149, 4.214, 23.366], [10.014, 6.99, 16.713], [6.265, 5.963, 23.076], [6.506, 4.072, 19.327], [7.713, 4.565, 20.827], [7.742, 2.543, 19.37], [7.788, 10.374, 17.904], [3.634, 7.562, 14.138], [2.86, 2.286, 17.094], [6.312, 0.511, 12.244], [2.047, 7.318, 14.027], [7.652, 9.736, 14.005], [6.335, 7.243, 17.402], [6.762, 3.212, 16.328], [6.028, 6.996, 14.22], [9.847, 5.906, 19.094], [4.945, 7.173, 18.014], [7.744, 5.237, 15.219], [1.183, 9.603, 18.633], [4.963, 7.737, 13.362], [7.67, 5.024, 17.702], [3.58, 0.906, 16.987], [7.889, 4.226, 16.369], [3.928, 3.193, 16.458], [1.441, 8.345, 14.932], [5.063, 5.93, 19.076], [5.192, 9.308, 13.686], [3.795, 6.902, 17.086], [9.251, 3.568, 16.352], [1.844, 5.98, 14.72], [4.661, 8.471, 18.861], [6.298, 10.418, 13.662], [1.617, 7.396, 12.554], [8.232, 9.057, 17.308]]}, "structure_after_r2SCAN": {"cell_angstrom": [10.5, 10.5, 30.0], "elements": "O O O O Si O Si O O O O O Si O O Si Si Si O Si Si O O O Si O Si O O Si O O O Si O O O O O Si Si O O Si O O O O O Si Si O O O O O O Si Si O Si O O O Si Si O O Si O O Si O Hf Hf O O O O O O O O O O O O Hf O O Hf Hf O O O Hf Hf O O Hf O Hf Hf O Hf Hf Hf Hf O O Hf O Hf O O O O O O O O O O Hf O O O O Hf Hf Hf Hf O O O O Hf O Hf O O Hf O O P O P O P O O O O O P O P P O O P O O O O O O O O P O O", "tags": "0100111100100001010001101111000100100000111011001000101111110001101011012121122222111221122212221112111211211122221211112111212221121222222121111111111111111111111111111111", "positions_angstrom": [[7.958, 3.794, 7.467], [6.346, 8.517, 9.729], [5.118, 6.359, 5.167], [9.864, 5.05, 5.916], [2.906, 9.664, 9.414], [0.884, 2.806, 9.656], [3.267, 4.274, 10.733], [6.846, 2.867, 11.636], [9.252, 0.925, 7.619], [0.346, 1.408, 5.486], [4.689, 4.368, 11.436], [6.62, 9.999, 7.481], [1.799, 3.466, 8.43], [5.679, 4.941, 7.256], [5.818, 0.955, 5.308], [8.38, 8.551, 13.014], [1.825, 1.175, 6.163], [7.028, 7.324, 10.566], [1.164, 7.209, 6.374], [4.845, 2.131, 5.859], [5.746, 4.946, 5.623], [6.352, 3.654, 9.513], [6.363, 5.912, 10.349], [1.703, 10.051, 6.169], [1.662, 1.848, 10.755], [4.734, 7.283, 11.881], [7.322, 6.028, 13.756], [7.094, 5.096, 12.522], [5.318, 7.782, 7.497], [0.31, 5.913, 6.948], [3.46, 8.271, 5.822], [2.594, 2.966, 11.486], [8.858, 8.914, 8.648], [5.643, 9.071, 8.43], [2.858, 8.534, 10.59], [2.117, 8.838, 8.247], [7.311, 4.863, 5.159], [4.976, 3.59, 5.107], [1.847, 2.175, 7.451], [2.095, 8.552, 6.649], [9.635, 7.563, 9.224], [9.701, 9.326, 12.477], [7.588, 0.759, 9.799], [9.296, 1.217, 5.989], [8.557, 7.133, 13.789], [3.207, 3.873, 9.137], [4.357, 10.012, 8.748], [9.771, 6.56, 7.974], [8.593, 7.0, 10.284], [6.4, 3.652, 7.94], [5.002, 7.804, 5.897], [8.697, 2.614, 5.413], [0.546, 7.523, 10.059], [8.28, 0.032, 5.44], [10.021, 0.077, 10.083], [8.71, 1.174, 12.123], [2.452, 5.722, 10.784], [8.843, 0.047, 8.937], [7.336, 1.409, 11.292], [6.105, 0.146, 17.324], [6.719, 10.214, 5.844], [3.318, 1.574, 5.585], [5.481, 2.404, 7.369], [0.818, 1.11, 11.963], [9.969, 0.266, 11.69], [8.514, 4.124, 5.971], [2.388, 0.598, 9.968], [6.064, 8.851, 5.219], [6.284, 4.38, 11.037], [7.226, 8.185, 11.965], [1.253, 4.799, 7.681], [1.908, 7.245, 10.891], [5.878, 2.353, 22.938], [3.668, 9.232, 20.409], [7.342, 2.35, 24.33], [8.478, 0.843, 17.155], [1.209, 4.965, 17.475], [0.624, 5.853, 22.941], [0.625, 9.358, 22.937], [0.627, 2.356, 22.947], [8.6, 9.366, 22.74], [3.388, 7.607, 24.696], [1.874, 9.742, 19.723], [2.332, 2.311, 18.414], [9.769, 7.615, 21.236], [6.195, 4.099, 24.76], [3.352, 9.367, 22.741], [10.116, 1.984, 17.271], [1.275, 2.242, 16.148], [3.387, 4.105, 24.707], [4.764, 7.601, 23.231], [7.347, 5.85, 24.329], [1.484, 8.424, 17.643], [0.95, 7.606, 24.749], [8.603, 2.354, 22.748], [4.758, 0.603, 23.23], [5.177, 1.625, 16.382], [4.895, 2.517, 18.644], [7.552, 10.23, 19.272], [10.009, 0.606, 23.232], [10.063, 8.976, 19.092], [8.174, 7.015, 17.722], [1.229, 6.712, 16.532], [6.2, 7.601, 24.756], [3.46, 5.72, 20.627], [3.563, 2.395, 20.127], [7.347, 9.355, 24.326], [0.745, 4.753, 19.319], [4.292, 0.572, 20.874], [2.289, 3.942, 20.456], [2.097, 5.853, 24.326], [5.874, 9.352, 22.941], [2.095, 2.354, 24.335], [8.634, 4.105, 24.703], [10.172, 2.84, 19.017], [0.943, 0.603, 24.759], [9.517, 0.663, 21.044], [0.601, 0.289, 17.833], [1.84, 6.398, 19.891], [9.933, 4.267, 21.116], [8.634, 0.603, 24.705], [7.666, 7.535, 19.726], [4.759, 3.945, 20.874], [8.586, 6.022, 20.705], [6.192, 0.603, 24.755], [5.727, 0.843, 14.557], [3.385, 0.606, 24.703], [0.946, 4.107, 24.761], [10.012, 7.606, 23.228], [8.824, 2.578, 20.553], [8.787, 9.282, 20.573], [10.011, 4.103, 23.235], [4.37, 7.533, 21.18], [8.602, 5.856, 22.744], [8.639, 7.607, 24.697], [3.354, 5.851, 22.744], [2.096, 9.358, 24.325], [3.352, 2.358, 22.749], [4.759, 4.1, 23.235], [9.748, 6.874, 16.592], [5.876, 5.849, 22.944], [6.179, 3.952, 19.199], [7.364, 4.426, 20.714], [7.452, 2.446, 19.204], [7.532, 10.28, 17.737], [3.561, 7.397, 14.101], [2.609, 2.138, 16.89], [6.237, 0.383, 12.122], [1.969, 7.258, 13.979], [7.521, 9.672, 13.958], [6.028, 7.139, 17.256], [6.514, 3.127, 16.127], [5.952, 6.919, 14.135], [9.489, 5.802, 18.973], [4.649, 7.058, 17.885], [7.598, 5.19, 15.162], [0.896, 9.476, 18.527], [4.862, 7.625, 13.282], [7.354, 4.899, 17.6], [3.342, 0.772, 16.706], [7.646, 4.125, 16.268], [3.666, 3.096, 16.321], [1.391, 8.289, 14.898], [4.769, 5.829, 18.959], [5.067, 9.204, 13.57], [3.491, 6.757, 16.98], [9.001, 3.462, 16.306], [1.654, 5.909, 14.61], [4.355, 8.358, 18.725], [6.169, 10.315, 13.541], [1.559, 7.406, 12.514], [7.963, 8.948, 17.16]]}, "run_times": ["melt and quench of 2 cells with the learned potential PET-MAD, 64 runs (172 atoms): 2,562 to 6,478 s each on 4 vCPUs (AMD EPYC, Intel Xeon).", "r²SCAN relaxation, 127 runs (172 atoms): 106 to 929 s each on 16 vCPUs (AMD EPYC, Intel Xeon).", "HSE06 single point, 4 runs (172 atoms): 365 to 768 s each on 16 vCPUs (AMD EPYC, Intel Xeon)."]}